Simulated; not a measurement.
{"formula": "RbCoMnCl6", "space_group": "P1", "property": "electric field gradients and quadrupole couplings", "method": {"name": "r²SCAN+U+rVV10 (U = 2.3 eV on Co and 1.7 eV on Mn)", "program": "dft", "known_error": "In our tests on 74 crystals, none a known magnet or with a U, 83 quadrupole couplings lay typically 10% from the measured ones, but small ones can be far off, and in four salts with nearly degenerate d orbitals Fe's Mössbauer splittings were mostly 1.6 to 3 times too large."}, "notes": ["The gradients are for atoms at rest. Vzz is the tensor's principal value of largest size. A coupling is the size of eQVzz/h, for the isotope's tabulated quadrupole moment Q (Stone, IAEA, INDC(NDS)-0833, 2021). A site's number counts its element's sites in the structure's order.", "The gradients are those of the magnetic state, whose order, uneven filling of the orbitals or slight distortion can give a site a gradient or an asymmetry that the structure's symmetry forbids. Where it makes a site's atoms differ, the largest is given. An NQR line leaves out the hyperfine field of that order, which would split it.", "The remaining notes are on the crystal's structure and ground state.", "In our tests on five chlorides and bromides, the gap in r²SCAN with a U was up to 1.5 eV too narrow.", "r²SCAN+U+rVV10 can choose the wrong magnetic order, or give one to a crystal that really has none."], "caution": "Some of these results are doubtful; see the notes after them.", "values": {"sites": {"Rb": {"Vzz_1e21_V_per_m2": -3.7, "asymmetry": 0.19, "isotope": "87Rb", "quadrupole_coupling_size_MHz": 11.9, "highest_NQR_line_MHz": 6.01}, "Co": {"Vzz_1e21_V_per_m2": 8.19, "asymmetry": 0.53, "isotope": "59Co", "quadrupole_coupling_size_MHz": 83.2, "highest_NQR_line_MHz": 17.3}, "Mn": {"Vzz_1e21_V_per_m2": -3.72, "asymmetry": 0.08, "isotope": "55Mn", "quadrupole_coupling_size_MHz": 29.7, "highest_NQR_line_MHz": 8.9}, "Cl1": {"Vzz_1e21_V_per_m2": -7.07, "asymmetry": 0.67, "Vzz_axis": "at 89° to its shortest bond (to Co)", "isotope": "35Cl", "quadrupole_coupling_size_MHz": 14.0, "highest_NQR_line_MHz": 7.5}, "Cl2": {"Vzz_1e21_V_per_m2": -6.98, "asymmetry": 0.67, "Vzz_axis": "at 89° to its shortest bond (to Co)", "isotope": "35Cl", "quadrupole_coupling_size_MHz": 13.8, "highest_NQR_line_MHz": 7.4}, "Cl3": {"Vzz_1e21_V_per_m2": 13.6, "asymmetry": 0.65, "Vzz_axis": "towards a neighbouring Mn", "isotope": "35Cl", "quadrupole_coupling_size_MHz": 26.9, "highest_NQR_line_MHz": 14.4}, "Cl4": {"Vzz_1e21_V_per_m2": 13.4, "asymmetry": 0.65, "Vzz_axis": "towards a neighbouring Mn", "isotope": "35Cl", "quadrupole_coupling_size_MHz": 26.6, "highest_NQR_line_MHz": 14.2}, "Cl5": {"Vzz_1e21_V_per_m2": 12.3, "asymmetry": 0.92, "Vzz_axis": "towards a neighbouring Mn", "isotope": "35Cl", "quadrupole_coupling_size_MHz": 24.3, "highest_NQR_line_MHz": 13.7}, "Cl6": {"Vzz_1e21_V_per_m2": 13.5, "asymmetry": 0.8, "Vzz_axis": "towards a neighbouring Mn", "isotope": "35Cl", "quadrupole_coupling_size_MHz": 26.6, "highest_NQR_line_MHz": 14.7}}}, "structure": {"cell": {"a": 6.189, "b": 6.175, "c": 7.291, "alpha": 91.13, "beta": 88.47, "gamma": 62.84}, "sites": [["Rb", "1a", 0, 0, 0], ["Co", "1a", 0.3338, 0.3255, 0.5023], ["Mn", "1a", 0.676, 0.6736, 0.4989], ["Cl", "1a", 0.0089, 0.3805, 0.7062], ["Cl", "1a", 0.3745, 1.0098, 0.2948], ["Cl", "1a", 0.3819, 0.6457, 0.6855], ["Cl", "1a", 0.6443, 0.3811, 0.3135], ["Cl", "1a", 0.6467, 1.0044, 0.6777], ["Cl", "1a", 1.0043, 0.6396, 0.3192]], "relaxed_in": "r²SCAN+U+rVV10 (U = 2.3 eV on Co and 1.7 eV on Mn)", "starting_structure": "a calculated one from the Alexandria database"}, "ground_state": {"method": "r²SCAN+U+rVV10", "program": "dft", "energy_above_hull_meV_per_atom": 55, "magnetic_order": "antiferromagnetic"}, "notes_on_the_results": {"notes": ["By Löwdin's projections, Cl3's p orbital along the axis of Vzz holds 1.69 electrons, and the two across it 1.92 each on average; Cl4's p orbital along the axis of Vzz holds 1.69 electrons, and the two across it 1.92 each on average; Cl6's p orbital along the axis of Vzz holds 1.70 electrons, and the two across it 1.92 each on average. These counts move charge from anions to cations, so they compare only between sites with like neighbours, and to about 0.03 electron. In our tests such counts followed large changes of a gradient, but not always those of about 10%.", "Where the asymmetry is near 1, Vzz's sign and axis say little.", "The remaining notes are on the crystal's structure and ground state.", "The crystal's relaxation moved far from the starting structure.", "The crystal's structure is within 0.1 Å of space group C2.", "The electrons with a U may settle in several states, and this is the lowest that a search found in this cell."]}, "run_times": {"this_property": ["r²SCAN+U+rVV10 single point with electric field gradients (18 atoms, 84 k-points, spin-polarised): 1.9 min on 16 vCPUs (Intel Xeon).", "r²SCAN+U+rVV10 single point (18 atoms, 84 k-points, spin-polarised): 2.3 min on 16 vCPUs (Intel Xeon).", "Together these used 68 vCPU-minutes."]}}